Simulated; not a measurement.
{"film": "amorphous In–Ga–Zn oxide (In:Ga:Zn = 2:3:1)", "defect": "one added H", "method": "Plane-wave PAW DFT in VASP 6.6.1, with the potentials In_d, Ga_d_GW, Zn, O and H, at 450 eV, in a periodic amorphous cell of about 72 metal atoms, made self-consistent at the one k-point (¼, ¼, ¼). Each run begins with a rough one in PBEsol, which in a charged cell gives a BRMIX warning, as it starts from neutral atoms. Every run is a single point at a structure that r²SCAN relaxed in our DFT code, in a cell that a learned potential had quenched. A defect's structure is a minimum from a search about one site. It needn't be the lowest there, nor its charge the stable one. The cell has one defect for about 100 O, and a uniform background cancels any charge. Its O are matched to the perfect film's by the least movement, which also names any vacant site, and a distance from the defect is from the nearest of that site and its H. The O K edge is the absorption of X-rays by one O's 1s electron, in the dipole approximation, as the mean of three polarisations. The cell is made self-consistent, without spin, with a whole 1s electron or half of one taken from that O and from the cell, in the meta-GGA r²SCAN or LAK. With that density held, the empty levels are found at four special k-points. A line's energy is its level, plus the cost in total energy of the whole hole in the same functional, plus one constant for each method, which puts crystalline ZnO's highest peak at 537.6 eV, the median of seven published spectra, which span 1.1 eV. Lines are Gaussians, 1 eV wide at half height, and there are no vibrations or excitations of a second electron. Everything is for 528 to 548 eV. The edge is where the cross-section first reaches 0.25 Mb, the mean energy is weighted by it, and a peak is a maximum that stands out by 3% of the highest. An initial-state shift is the depth of r²SCAN's 1s level with no hole, less the mean in the perfect cell. For that, the levels of the half of the atoms that lie furthest from the defect are aligned with the perfect cell's. The O is the hydroxyl's, or at a vacancy the one within 4 Å whose level the vacancy changes most, up or down. It's compared with the O at the same site of the perfect film. A film's spectrum would be the mean over all its O. The initial-state shifts aren't corrected for the charged defect's periodic images or background. In, Ga and Zn count as bonded to O within 2.65, 2.35 and 2.5 Å, and to H within 2.45, 2.2 and 2.25, and H to O within 1.3.", "film's_making": "The film is modelled by 8 cubic, periodic and stoichiometric cells of 174 atoms, with no surface and no hydrogen of their own. A learned potential cooled each from a melt, at 10 K/ps from 1,900 to 700 K, at no pressure. r²SCAN relaxed the cells to zero pressure, though a cube keeps a shear stress of about 1 GPa, and aged them: it put a vacancy (neutral, and +2) or a proton at each O, or a hydride beside each metal atom, relaxed, undid that and relaxed again, and kept any form that was over 0.04 eV lower with no O–O or metal–metal bond. A wider search can still find lower ones. A sputtered or ALD film isn't made so, and its structure may differ.", "known_errors": "At three sites in r²SCAN with a whole hole, a 3×3×3 mesh in place of the four k-points changed the cross-section by 1% on average, and moved the edge and peaks by at most 0.1 eV, though a faint peak can come or go. No larger cell was tried, and no second code has repeated a spectrum.", "lab_check": "Six measured peaks of crystalline β-Ga₂O₃, In₂O₃ and Mg(OH)₂ were compared with our nearest ones. On the scale that we had fixed beforehand, from the highest peaks of ZnO and MgO, r²SCAN's with a whole hole were 1.0 eV off on average, or 30% of the peaks' spacing, which misses our bar of 15%. That matched different peaks of MgO, so after seeing the spectra we set the scale here on ZnO alone. On it the miss is 0.5 eV (15%) with a whole hole in either functional, which is no fresh test. Half a hole does as well on the oxides, but gives no separate first peak in the hydroxide. The heights weren't checked, and we found no measured spectrum of a film like these or of a defect.", "series": "O K edges: added H atoms in amorphous In–Ga–Zn oxide (In:Ga:Zn = 2:3:1)", "cell": {"name": "cell 7, site 124", "atoms_with_no_defect": "In24 Ga36 Zn12 O102", "side_Å": 12.98, "film's_density_g/cm³": 5.81}, "charge": "+1", "hydrogen_is": "a hydroxyl", "atoms_within_4_Å_of_the_defect_or_described_below,_by_their_numbers_in_this_cell,_xyz_in_Å": "H 174: 0.00 0.00 0.00; O 92: 0.72 -0.53 -0.39; O 106: -1.63 0.47 1.21; Ga 53: 0.84 -1.98 0.81; Zn 63: -0.04 0.62 2.44; In 4: 0.92 0.42 -2.38; O 115: -0.84 2.18 -1.23; O 169: 0.46 -1.20 2.36; Ga 30: -2.81 -0.78 0.47; O 116: -0.89 -0.50 -2.81; O 83: 1.33 1.91 2.05; In 1: -2.01 2.46 0.49; Zn 65: -2.05 1.01 -2.29; O 121: -0.18 -3.47 0.60; O 110: -3.39 0.41 -0.91; O 89: 2.00 2.23 -1.90; O 164: -2.84 -2.15 -1.06; In 20: -1.34 -2.51 -2.54; O 86: 2.58 -2.59 1.09; O 132: 3.88 -0.37 -0.69", "O": "atom 92", "is": "a hydroxyl's O", "neighbours_(and_how_many_O_each_metal_has)": "Ga at 1.88 Å (4 O), In at 2.22 Å (5 O); H at 0.978 Å", "from_the_defect_Å": 0.98, "in_the_perfect_film": "Ga at 1.84 Å (4 O), Ga at 2.06 Å (5 O), In at 2.08 Å (4 O)", "moved_from_there_Å": 1.05, "initial-state_shift_in_r²SCAN_eV": 0.96, "of_which_the_change_from_the_perfect_film_eV": 1.1, "absorption_in_the_perfect_film": {"cross-section_in_Mb_at_every_0.5_eV_from_528_eV": {"r²SCAN, whole hole": "0.00 0.00 0.00 0.00 0.00 0.01 0.06 0.15 0.29 0.52 0.79 0.94 0.93 0.83 0.73 0.67 0.67 0.78 0.92 0.88 0.76 0.67 0.63 0.64 0.59 0.53 0.47 0.38 0.30 0.29 0.28 0.31 0.36 0.38 0.35 0.36 0.45 0.51 0.49 0.47 0.47", "r²SCAN, half a hole": "0.00 0.00 0.00 0.00 0.01 0.03 0.08 0.17 0.29 0.43 0.59 0.81 0.97 0.97 0.85 0.71 0.72 0.91 1.00 0.96 0.92 0.89 0.90 0.87 0.77 0.72 0.63 0.48 0.40 0.36 0.35 0.40 0.42 0.38 0.38 0.47 0.55 0.56 0.53 0.51 0.52", "LAK, whole hole": "0.00 0.00 0.00 0.00 0.00 0.02 0.07 0.17 0.31 0.56 0.82 0.91 0.89 0.82 0.73 0.67 0.68 0.77 0.87 0.83 0.71 0.61 0.57 0.59 0.57 0.51 0.46 0.38 0.30 0.29 0.29 0.31 0.36 0.38 0.36 0.37 0.46 0.50 0.48 0.46 0.46"}, "peaks_in_eV_(and_Mb)": {"r²SCAN, whole hole": "533.7 (0.95), 537.1 (0.93), 544.3 (0.38), 546.5 (0.51)", "r²SCAN, half a hole": "534.2 (0.98), 537.0 (1.00), 543.9 (0.42), 546.2 (0.56)", "LAK, whole hole": "533.6 (0.91), 537.1 (0.88), 546.5 (0.50)"}, "edge_eV": {"r²SCAN, whole hole": 531.87, "r²SCAN, half a hole": 531.83, "LAK, whole hole": 531.81}, "mean_energy_eV": {"r²SCAN, whole hole": 538.72, "r²SCAN, half a hole": 538.98, "LAK, whole hole": 538.69}}, "absorption_with_the_defect": {"cross-section_in_Mb_at_every_0.5_eV_from_528_eV": {"r²SCAN, whole hole": "0.00 0.00 0.00 0.00 0.00 0.00 0.00 0.00 0.00 0.02 0.05 0.16 0.41 0.72 0.89 1.00 1.26 1.47 1.45 1.18 1.06 1.02 0.83 0.69 0.60 0.55 0.55 0.54 0.49 0.43 0.40 0.37 0.33 0.30 0.32 0.35 0.37 0.35 0.33 0.31 0.32", "r²SCAN, half a hole": "0.00 0.00 0.00 0.00 0.00 0.00 0.00 0.00 0.01 0.02 0.07 0.16 0.30 0.43 0.55 0.69 0.73 0.79 1.08 1.29 1.37 1.38 1.27 1.15 0.98 0.92 0.87 0.75 0.64 0.61 0.60 0.52 0.43 0.40 0.42 0.44 0.42 0.39 0.37 0.36 0.40", "LAK, whole hole": "0.00 0.00 0.00 0.00 0.00 0.00 0.00 0.00 0.00 0.02 0.05 0.14 0.36 0.70 0.93 1.05 1.32 1.53 1.42 1.14 1.03 1.00 0.82 0.65 0.56 0.51 0.52 0.53 0.49 0.43 0.39 0.36 0.33 0.30 0.31 0.33 0.36 0.36 0.35 0.32 0.31"}, "peaks_in_eV_(and_Mb)": {"r²SCAN, whole hole": "536.7 (1.50), 546.0 (0.37)", "r²SCAN, half a hole": "538.3 (1.40), 545.5 (0.44)", "LAK, whole hole": "536.6 (1.53), 546.2 (0.37)"}, "edge_eV": {"r²SCAN, whole hole": 533.71, "r²SCAN, half a hole": 533.84, "LAK, whole hole": 533.79}, "mean_energy_eV": {"r²SCAN, whole hole": 539.14, "r²SCAN, half a hole": 539.93, "LAK, whole hole": 539.13}}, "change_from_the_perfect_film_eV": {"edge": {"r²SCAN, whole hole": 1.84, "r²SCAN, half a hole": 2.01, "LAK, whole hole": 1.97}, "mean energy": {"r²SCAN, whole hole": 0.42, "r²SCAN, half a hole": 0.95, "LAK, whole hole": 0.44}}, "run_times": ["r²SCAN ground state, with core levels and field gradients, in VASP, 2 runs (174 to 175 atoms): 535 to 748 s each on 16 vCPUs (AMD EPYC, Intel Xeon).", "r²SCAN single point with a core hole, and its absorption at that density, in VASP, 2 runs (174 to 175 atoms): 1,909 to 2,196 s each on 16 vCPUs (Intel Xeon).", "r²SCAN single point with half a core hole, and its absorption at that density, in VASP, 2 runs (174 to 175 atoms): 2,220 to 3,088 s each on 16 vCPUs (AMD EPYC, Intel Xeon).", "LAK single point with a core hole, and its absorption at that density, in VASP, 2 runs (174 to 175 atoms): 3,342 to 3,463 s each on 16 vCPUs (AMD EPYC).", "LAK ground state, with core levels and field gradients, in VASP, 2 runs (174 to 175 atoms): 772 to 1,134 s each on 16 vCPUs (Intel Xeon)."]}